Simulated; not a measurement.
{"formula": "SrCaBi3", "space_group": "Pnna", "property": "plasma frequency and Fermi velocity", "method": {"name": "r²SCAN+rVV10", "program": "The DFT code and BoltzTraP2 26.3.1", "known_error": "In our tests on 28 metals, its plasma frequencies missed the measured ones by 13% in the median and were mostly too high, most of all in the magnets Fe and FeSn, at 1.7 and 2.6 times the measured."}, "notes": ["BoltzTraP2 interpolated the bands from 403 irreducible k-points. The sums over the Fermi surface are at 300 K, without spin–orbit coupling. The plasma frequency is Drude's, unscreened. All electrons are taken to have one mean free path λ, which isn't calculated. Correlations that make electrons heavier are left out."], "values": {"plasma_frequency_eV": 2.74, "rms_fermi_velocity_1e5_m_per_s": 6.16, "resistivity_times_mean_free_path_1e-16_ohm_m2": 42.6, "lowest_plasma_frequency_eV": 1.75, "highest_plasma_frequency_eV": 3.26, "resistivity_times_mean_free_path_along_best_axis_1e-16_ohm_m2": 31.0, "resistivity_times_mean_free_path_along_worst_axis_1e-16_ohm_m2": 87.9}, "structure": {"cell": {"a": 15.088, "b": 6.753, "c": 6.519}, "sites": [["Sr", "4c", 0.25, 0, 0.0572], ["Ca", "4d", 0.5009, 0.25, 0.25], ["Bi", "4d", 0.0618, 0.25, 0.25], ["Bi", "8e", 0.149, 0.5624, 0.9238]], "relaxed_in": "r²SCAN+rVV10", "starting_structure": "a calculated one from the Alexandria database"}, "ground_state": {"method": "r²SCAN+rVV10", "program": "dft", "energy_above_hull_meV_per_atom": 2, "magnetic_order": "none"}, "notes_on_the_results": {"notes": ["The plasma frequency is 3.26 eV along b, 2.97 along c and 1.75 along a, with a root mean square of 2.74. On their own k-mesh, these sums have 0.25 states per eV and atom at the Fermi level.", "The resistivity times λ is 31.0 × 10⁻¹⁶ Ω m² along b, 37.2 along c and 87.9 along a, with a harmonic mean of 42.6."]}, "run_times": {"this_property": ["r²SCAN+rVV10 single point with band energies, 7 runs (20 atoms, 72 k-points): from 24 s (bands at 64 k-points) to 2.8 min (bands at 320 k-points) on 16 vCPUs, summing to 9.6 min.", "BoltzTraP2, band interpolation and Boltzmann transport, 4 runs (20 atoms): from 2 s (4 bands, 32 irreducible k-points) to 3 s (5 bands, 403 irreducible k-points) on 4 vCPUs, summing to 10 s.", "Together these used 2.6 vCPU-hours."]}}